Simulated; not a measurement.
{"formula": "Y2NiSi3", "space_group": "Fmmm", "property": "orbital make-up of the electronic states", "method": {"name": "r²SCAN, with Löwdin's projections of the states", "program": "our DFT code", "known_error": "In our tests on 61 crystals, our DFT code and VASP agreed within 0.05 eV on a centre and 1 point on a share nine times in ten, but another choice of orbitals often changes a share by 10 to 60% of itself, and typically moves a centre by 0.1 eV, or by 0.3 for an early metal's d and 0.7 for a metal's p."}, "notes": ["Our DFT code projects the states on free atoms' orbitals, made orthogonal by Löwdin's method, and our own script averages over energy, so counts and shares are approximate.", "A shell's centre is the mean energy of the middle 80% of its filled states, over all its element's atoms, and its marks are the means around their 10% and 90% points. Its count includes its share of the bonds, so a formally empty shell has one too.", "Energies are from the Fermi level, and states are counted down to −12 eV, or −17 for Y 4d and Si 3p. A shell may have gaps between its marks, so its centre is a mean and needn't be a level. Weight in a distant band can pull a mark far out, and the centre too.", "Densities of states are of both spins, and are converged to about 5%, except beside narrow peaks and in dips. Those at the Fermi level are averaged over about 0.1 eV, so beside a steep edge they take in its tail.", "The rest of the states lies in shells that aren't named, such as most elements' outer s, or in no orbital, as between the atoms. Most metals' empty p shells aren't projected on, so their neighbours' counts and shares take in part of that weight.", "The d shell of Y is wide enough to take in part of the neighbours' states, so its weight in the filled states and at the Fermi level can be too high."], "values": {"filled_shells": {"Y 4d": {"electrons_per_atom": 2.2, "centre_eV": -2.58, "lower_mark_eV": -7.7, "upper_mark_eV": -0.4}, "Ni 3d": {"electrons_per_atom": 8.9, "centre_eV": -2.17, "lower_mark_eV": -3.5, "upper_mark_eV": -1.2}, "Si 3p": {"electrons_per_atom": 3.0, "centre_eV": -3.48, "lower_mark_eV": -7.2, "upper_mark_eV": -1.1}}, "states_at_the_fermi_level_per_eV_per_atom": 0.43, "mean_states_per_eV_per_atom_in_ranges_from_the_fermi_level": {"−1.5 to 0 eV": 0.57, "−0.3 to 0 eV": 0.41, "0 to 0.3 eV": 0.37, "0 to 1.5 eV": 0.27}, "shares_at_the_fermi_level_percent": {"Y 4d": 59, "Si 3p": 16, "Ni 3d": 16, "the rest": 10}, "states_at_the_fermi_level_per_eV_per_atom_of_its_element": {"Y 4d": 0.75, "Ni 3d": 0.4, "Si 3p": 0.14}}, "structure": {"cell": {"a": 7.906, "b": 8.17, "c": 13.718}, "sites": [["Y", "8f", 0.25, 0.25, 0.25], ["Y", "8h", 0, 0.2454, 0], ["Ni", "8i", 0, 0, 0.3333], ["Si", "8i", 0, 0, 0.1716], ["Si", "16n", 0.241, 0, 0.4142]], "relaxed_in": "r²SCAN", "starting_structure": "a calculated one from the Alexandria database"}, "ground_state": {"method": "r²SCAN", "program": "our DFT code", "energy_above_hull_meV_per_atom": 0, "magnetic_order": "none"}, "notes_on_the_results": {"notes": ["Within 1.5 eV of the Fermi level the density of states, per eV and atom and averaged over about 0.1 eV, is highest (1.23) at the lower end of that range. Within 1.5 eV of the Fermi level it is lowest (0.13) at +1.15 eV."]}, "run_times": {"this_property": ["Our DFT code, r²SCAN single point with density of states (12 atoms, 7×7×7 k-mesh, 13×13×13 k-mesh for the density of states): 33 s on 16 vCPUs (AMD EPYC)."]}}